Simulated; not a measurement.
{"formula": "RhIrGe2", "space_group": "P2_1/m", "property": "electric field gradients and quadrupole couplings", "method": {"name": "r²SCAN", "program": "dft", "known_error": "These runs use's own PAW data, which differ from the ground state's."}, "notes": ["The gradients are for atoms at rest. Vzz is the tensor's principal value of largest size. A coupling is the size of eQVzz/h, for the isotope's tabulated quadrupole moment Q (Stone, IAEA, INDC(NDS)-0833, 2021). A site's number counts its element's sites in the structure's order.", "Spin–orbit coupling is left out, which can move the gradients at and beside Ir. In our tests it moved some heavy elements' by next to nothing, and Bi's in Bi₂Se₃ by over half."], "caution": "Some of these results are doubtful; see the notes after them.", "structure": {"cell": {"a": 5.612, "b": 3.472, "c": 6.322, "beta": 90.07}, "sites": [["Rh", "2e", 0.004, 0.25, 0.2928], ["Ir", "2e", 0.504, 0.25, 0.2066], ["Ge", "2e", 0.1949, 0.25, 0.9256], ["Ge", "2e", 0.6916, 0.25, 0.5723]], "relaxed_in": "r²SCAN", "starting_structure": "a calculated one from the Open Quantum Materials Database"}, "values": {"sites": {"Rh": {"Vzz_1e21_V_per_m2": 7.1, "asymmetry": 0.57}, "Ir": {"Vzz_1e21_V_per_m2": 21.2, "asymmetry": 0.34, "Vzz_axis": "along b", "isotope": "191Ir", "quadrupole_coupling_size_MHz": 418, "highest_NQR_line_MHz": 213}, "Ge1": {"Vzz_1e21_V_per_m2": -7.44, "asymmetry": 0.21, "isotope": "73Ge", "quadrupole_coupling_size_MHz": 35.2, "highest_NQR_line_MHz": 5.85}, "Ge2": {"Vzz_1e21_V_per_m2": -7.69, "asymmetry": 0.2, "isotope": "73Ge", "quadrupole_coupling_size_MHz": 36.4, "highest_NQR_line_MHz": 6.05}}}, "ground_state": {"method": "r²SCAN", "program": "dft", "energy_above_hull_meV_per_atom": 0, "magnetic_order": "none"}, "notes_on_the_results": {"notes": ["By Löwdin's projections in the DFT code, Ir's d orbitals hold 8.09 electrons, and dxy + dx²−y² − (dxz + dyz)/2 − dz² is −0.08, with z along the axis of Vzz. These counts move charge from anions to cations, so they compare only between sites with like neighbours, and to about 0.03 electron. A positive imbalance makes Vzz more positive, but uneven p orbitals, which aren't counted, often outweigh it.", "The gradient at Ir is less sure than the known error says.", "At Rh, Ge1 and Ge2, a coarser mesh of k-points may change the gradient by up to a quarter, or by 0.04 × 10²¹ V/m² where it is small."]}, "run_times": {"this_property": ["r²SCAN single point with electric field gradients (8 atoms, 3,240 k-points): 90 s on 16 vCPUs (Intel Xeon).", "r²SCAN single point with electric field gradients on a coarser k-mesh as a check (8 atoms, 1,456 k-points): 2.0 min on 4 vCPUs (Intel Xeon).", "r²SCAN single point (8 atoms, 672 k-points): 9 s on 16 vCPUs (AMD EPYC).", "Together these used 34 vCPU-minutes."]}}